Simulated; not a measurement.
{"material": "amorphous SiO₂/largely crystalline HfO₂ with an oxide layer of 75% V and 25% Ca", "family": "dipole layers between amorphous silica and largely crystalline hafnia", "design": {"dopant": "Ca", "codopant": "V", "share": 75}, "added_cations_1e14_per_cm2": {"Ca": 1.81, "V": 5.44}, "method": "Learned potentials made this structure. NEP89 quenched the two films, and PET-MAD relaxed them, and then, with every mass set to 25 u, melted the middle of the stack at 5000 K, held it at 3200 K for 4.5 ps, cooled it to 1400 K in 9 ps and then to 100 K, and relaxed it. r²SCAN at 500 eV (PAW, Γ point, dipole correction) then relaxed it for up to 12 steps, towards 0.12 eV/Å. Atoms tagged 0 stayed where the potentials put them, and those tagged 2 moved as one body. The undoped stacks' and crystalline oxides' values were calculated beforehand in the DFT code, with the same PAW files. A threshold shift is the vacuum step of a blank, which is the same stack with a layer of HfO₂, less this stack's.", "check_against_measurements": "This method missed its check: for six elements, differences between mean shifts were 0.32 V off, where 0.25 was allowed and predicting no change gives 0.44. That supports a large change's direction, and not its size. The other quantities are unchecked. No measured shift was compared for Ca. No measured shift was compared for V.", "limits": "There is no silicon channel, gate metal or fixed charge, and the layer was put at the interface by hand. The potentials have no explicit long-range electrostatics. PET-MAD's energies favour large dipoles more than r²SCAN's do, so it probably exaggerates differences between layers. The slab's free faces can set its gap. The melt's height is fixed by an assumed volume for each oxide, which the added thickness mostly repeats.", "note": "This is one small glass. Its step scatters from glass to glass by 0.6 to 1.2 V, depending on the layer, so only the mean of many is a prediction. A state's shares are as the DFT code divides it among the atoms, and another division would give other shares.", "zero_of_the_shifts": "The blank only adds HfO₂ to HfO₂, which should shift nothing, yet its vacuum step lies 0.26 ± 0.05 V from that of the stack with no layer, for an unknown cause. So the zero of these shifts is unsure by about that much, and those from the blank were mostly more negative than the measured ones.", "threshold_shift_of_all_cells_V": {"mean": -0.392, "standard_error": 0.072, "cells": 125, "mean_from_the_stack_with_no_layer": -0.116}, "r2SCAN": {"vacuum_step_hafnia_less_silica_eV": -1.839, "slab_gap_eV": 2.156, "highest_filled_state_shares": {"O": 0.94, "Si": 0.04, "Hf": 0.0, "V": 0.0, "Ca": 0.02}, "lowest_empty_state_shares": {"O": 0.25, "Si": 0.0, "Hf": 0.03, "V": 0.72, "Ca": 0.0}, "threshold_shift_V": -0.084, "largest_force_left_eV_per_angstrom": 0.094, "dopants": {"Ca": {"effective_coordination_number": 4.73, "oxygen_bond_angstrom": 2.336, "share_of_its_oxygens_on_Si": 0.4, "share_of_its_oxygens_on_Hf": 0.3}, "V": {"effective_coordination_number": 3.83, "oxygen_bond_angstrom": 1.709, "share_of_its_oxygens_on_Si": 0.14, "share_of_its_oxygens_on_Hf": 0.55}}, "Si_O_Si_bridges": 45, "oxygens_on_one_Si": 6, "O_O_bonds": 0}, "structure_from_the_learned_potentials": {"cell_angstrom": [10.5, 10.5, 30.0], "elements": "O O O O O Si O Si O O O O Si O Si O Si O Si O O O O Si O Si Si Si O Si O O O Si O Si Si O Si Si O O Si O O Si O Si O O O O O O O Si Si O O O O Si O O O O O O Si O O Si O O O O Hf O Hf Hf Hf Hf O O O O O O O Hf O O O O O O Hf O Hf Hf O O O O O O Hf O O O O Hf O Hf O O O Hf O Hf O O O O Hf O O O O O Hf Hf Hf O O Hf Hf O O Hf O Hf Hf Hf V O O O O O O O O V O O O V O O Ca O V Ca O V O O V", "tags": "1110100010101001100111111110100100011111110100100011001110100000010000101121112222212122212111212212111121221121212122222211221222121111121121121111111111111111111111111", "positions_angstrom": [[3.971, 1.842, 10.292], [2.342, 7.868, 10.163], [5.93, 6.174, 12.204], [7.817, 4.798, 8.183], [0.058, 4.04, 12.326], [1.522, 1.25, 6.432], [5.402, 3.393, 7.926], [4.64, 0.647, 6.564], [6.9, 0.823, 11.853], [2.52, 8.545, 5.612], [4.159, 4.46, 10.004], [1.077, 5.396, 6.913], [4.352, 0.449, 9.599], [9.558, 6.74, 8.144], [8.636, 4.002, 7.027], [9.53, 0.855, 9.27], [1.075, 8.169, 11.189], [3.071, 0.876, 6.318], [10.462, 2.067, 8.786], [0.739, 6.879, 12.002], [9.568, 0.129, 11.806], [7.587, 6.72, 10.035], [4.123, 0.695, 13.882], [9.089, 4.574, 11.759], [8.051, 3.313, 12.024], [0.399, 0.088, 12.727], [6.748, 9.856, 11.136], [1.106, 8.886, 6.33], [10.374, 8.81, 10.22], [4.436, 5.568, 5.931], [0.708, 10.421, 5.87], [0.636, 2.716, 10.118], [4.964, 9.688, 5.93], [10.241, 6.297, 6.725], [1.336, 2.779, 5.827], [0.569, 10.426, 15.749], [4.059, 3.236, 11.079], [7.856, 9.705, 9.978], [6.78, 2.356, 12.399], [9.392, 10.092, 10.272], [3.544, 7.233, 13.384], [9.385, 4.87, 10.186], [2.011, 4.146, 6.459], [10.468, 10.251, 14.245], [1.316, 8.785, 7.956], [4.153, 4.334, 8.411], [1.051, 1.571, 12.567], [5.995, 3.208, 6.402], [0.04, 7.7, 5.947], [4.352, 5.691, 7.552], [2.588, 3.508, 11.796], [8.469, 5.959, 12.363], [7.597, 3.036, 6.296], [9.241, 5.176, 6.058], [2.924, 10.255, 9.414], [1.059, 2.898, 11.66], [7.268, 6.872, 11.648], [9.753, 3.099, 7.768], [7.018, 8.483, 12.011], [5.626, 4.54, 5.537], [3.855, 8.33, 7.851], [4.02, 8.399, 6.222], [4.667, 7.1, 5.485], [5.421, 1.825, 5.798], [1.115, 1.322, 7.977], [5.266, 9.941, 10.486], [2.792, 3.655, 7.812], [5.012, 0.698, 8.148], [2.661, 8.774, 8.874], [3.067, 4.83, 5.417], [5.425, 3.117, 11.914], [8.626, 5.834, 9.113], [5.43, 6.608, 15.242], [8.682, 3.119, 20.865], [2.231, 2.095, 24.581], [3.494, 7.591, 16.658], [4.126, 9.63, 20.529], [4.115, 9.831, 18.439], [7.481, 8.493, 24.154], [2.229, 5.907, 23.059], [0.48, 8.494, 24.157], [0.481, 3.242, 24.157], [7.481, 7.02, 22.766], [8.773, 0.424, 20.823], [0.48, 9.744, 22.572], [6.035, 1.433, 18.236], [0.481, 1.771, 22.767], [5.732, 7.348, 24.581], [0.481, 4.494, 22.574], [5.476, 3.354, 17.642], [9.228, 9.787, 24.528], [2.123, 5.943, 20.958], [2.473, 8.51, 20.139], [7.733, 6.942, 19.596], [9.229, 2.095, 24.58], [7.605, 9.934, 18.856], [3.981, 8.493, 24.158], [7.479, 1.77, 22.766], [2.306, 8.697, 17.923], [5.73, 5.906, 23.059], [9.817, 8.784, 20.007], [8.58, 6.95, 16.896], [6.669, 3.516, 19.422], [1.47, 0.011, 18.529], [2.23, 7.346, 24.583], [9.556, 5.732, 20.941], [5.729, 0.657, 23.056], [9.23, 7.346, 24.582], [5.75, 0.673, 20.919], [2.75, 0.682, 20.868], [3.978, 4.492, 22.575], [0.784, 7.416, 20.308], [7.48, 9.744, 22.571], [3.755, 4.815, 20.364], [3.978, 9.743, 22.573], [6.592, 2.143, 14.013], [2.228, 9.788, 24.531], [2.23, 0.658, 23.057], [0.481, 7.021, 22.768], [9.23, 0.658, 23.055], [5.73, 2.097, 24.581], [5.73, 4.538, 24.533], [4.119, 4.752, 16.669], [7.388, 3.402, 16.715], [7.48, 3.242, 24.157], [3.98, 1.77, 22.768], [5.78, 8.542, 20.571], [3.98, 7.019, 22.77], [7.478, 4.494, 22.574], [2.227, 4.537, 24.534], [7.283, 1.633, 19.996], [9.23, 5.907, 23.058], [7.72, 8.924, 20.586], [1.731, 4.148, 15.055], [4.14, 4.73, 13.735], [2.316, 1.876, 19.342], [5.941, 10.027, 17.652], [9.23, 4.536, 24.53], [4.061, 3.213, 19.125], [9.971, 0.147, 18.931], [5.731, 9.788, 24.53], [0.01, 3.808, 20.556], [7.578, 4.944, 20.438], [3.98, 3.242, 24.158], [1.232, 2.986, 16.074], [4.015, 6.148, 18.806], [1.425, 1.334, 15.566], [9.301, 4.396, 18.708], [8.672, 1.753, 18.346], [0.31, 1.935, 19.678], [1.747, 9.333, 16.027], [6.068, 7.982, 17.496], [9.967, 3.179, 16.183], [7.326, 6.84, 17.856], [5.767, 10.258, 15.681], [4.666, 2.237, 16.085], [1.016, 7.279, 18.409], [4.872, 6.175, 13.678], [9.939, 10.398, 16.892], [1.445, 9.463, 12.19], [1.938, 5.526, 13.202], [6.294, 5.415, 17.692], [8.845, 3.241, 17.482], [3.648, 8.971, 14.699], [5.672, 5.48, 20.971], [5.298, 1.266, 14.852], [2.054, 3.486, 20.55], [1.855, 3.084, 17.627], [4.563, 6.27, 17.138]]}, "structure_after_r2SCAN": {"cell_angstrom": [10.5, 10.5, 30.0], "elements": "O O O O O Si O Si O O O O Si O Si O Si O Si O O O O Si O Si Si Si O Si O O O Si O Si Si O Si Si O O Si O O Si O Si O O O O O O O Si Si O O O O Si O O O O O O Si O O Si O O O O Hf O Hf Hf Hf Hf O O O O O O O Hf O O O O O O Hf O Hf Hf O O O O O O Hf O O O O Hf O Hf O O O Hf O Hf O O O O Hf O O O O O Hf Hf Hf O O Hf Hf O O Hf O Hf Hf Hf V O O O O O O O O V O O O V O O Ca O V Ca O V O O V", "tags": "1110100010101001100111111110100100011111110100100011001110100000010000101121112222212122212111212212111121221121212122222211221222121111121121121111111111111111111111111", "positions_angstrom": [[3.97, 1.86, 10.286], [2.334, 7.909, 10.192], [5.946, 6.317, 12.206], [7.817, 4.798, 8.183], [0.079, 4.086, 12.317], [1.522, 1.25, 6.432], [5.402, 3.393, 7.926], [4.64, 0.647, 6.564], [6.893, 0.896, 11.846], [2.52, 8.545, 5.612], [4.153, 4.484, 10.0], [1.077, 5.396, 6.913], [4.347, 0.462, 9.597], [9.558, 6.74, 8.144], [8.636, 4.002, 7.027], [9.506, 0.889, 9.267], [1.044, 8.231, 11.182], [3.071, 0.876, 6.318], [10.462, 2.067, 8.786], [0.674, 6.93, 11.959], [9.518, 0.158, 11.792], [7.604, 6.746, 10.031], [4.025, 1.106, 13.876], [9.114, 4.629, 11.751], [8.072, 3.364, 11.964], [0.339, 0.151, 12.717], [6.756, 9.922, 11.132], [1.106, 8.886, 6.33], [10.366, 8.87, 10.199], [4.436, 5.568, 5.931], [0.708, 10.421, 5.87], [0.646, 2.747, 10.101], [4.964, 9.688, 5.93], [10.241, 6.297, 6.725], [1.336, 2.779, 5.827], [0.511, 10.756, 15.712], [4.061, 3.254, 11.063], [7.825, 9.766, 9.942], [6.796, 2.437, 12.366], [9.364, 10.128, 10.255], [3.568, 7.46, 13.345], [9.416, 4.906, 10.182], [2.011, 4.146, 6.459], [10.391, 10.412, 14.248], [1.316, 8.785, 7.956], [4.153, 4.334, 8.411], [1.043, 1.6, 12.513], [5.995, 3.208, 6.402], [0.04, 7.7, 5.947], [4.352, 5.691, 7.552], [2.6, 3.542, 11.79], [8.481, 6.004, 12.362], [7.597, 3.036, 6.296], [9.241, 5.176, 6.058], [2.925, 10.26, 9.411], [1.065, 2.94, 11.641], [7.312, 6.945, 11.639], [9.753, 3.099, 7.768], [7.094, 8.562, 12.004], [5.626, 4.54, 5.537], [3.855, 8.33, 7.851], [4.02, 8.399, 6.222], [4.667, 7.1, 5.485], [5.421, 1.825, 5.798], [1.115, 1.322, 7.977], [5.258, 9.977, 10.518], [2.792, 3.655, 7.812], [5.012, 0.698, 8.148], [2.661, 8.774, 8.874], [3.067, 4.83, 5.417], [5.427, 3.182, 11.898], [8.626, 5.834, 9.113], [5.485, 6.935, 15.213], [8.737, 3.651, 20.825], [2.305, 2.653, 24.535], [3.604, 8.128, 16.604], [4.174, 10.149, 20.496], [4.173, 10.363, 18.42], [7.554, 9.051, 24.108], [2.303, 6.465, 23.013], [0.554, 9.052, 24.111], [0.555, 3.8, 24.11], [7.555, 7.578, 22.72], [8.847, 0.965, 20.779], [0.554, 10.302, 22.526], [6.108, 1.947, 18.156], [0.555, 2.329, 22.721], [5.805, 7.906, 24.534], [0.555, 5.052, 22.528], [5.516, 3.853, 17.585], [9.302, 10.345, 24.482], [2.214, 6.502, 20.924], [2.521, 9.043, 20.113], [7.796, 7.471, 19.519], [9.303, 2.653, 24.534], [7.658, 10.481, 18.841], [4.055, 9.051, 24.112], [7.553, 2.328, 22.72], [2.391, 9.188, 17.897], [5.804, 6.464, 23.012], [9.869, 9.3, 19.985], [8.663, 7.333, 16.834], [6.735, 4.025, 19.373], [1.526, 0.508, 18.484], [2.304, 7.904, 24.537], [9.636, 6.281, 20.893], [5.803, 1.215, 23.01], [9.304, 7.904, 24.536], [5.817, 1.214, 20.87], [2.813, 1.224, 20.833], [4.052, 5.05, 22.529], [0.832, 7.927, 20.263], [7.554, 10.302, 22.524], [3.827, 5.37, 20.312], [4.052, 10.301, 22.527], [6.642, 2.309, 13.989], [2.302, 10.346, 24.485], [2.303, 1.216, 23.011], [0.554, 7.579, 22.721], [9.304, 1.216, 23.009], [5.804, 2.655, 24.535], [5.803, 5.096, 24.487], [4.091, 5.257, 16.677], [7.426, 3.942, 16.671], [7.554, 3.8, 24.111], [4.054, 2.328, 22.722], [5.84, 9.078, 20.525], [4.054, 7.577, 22.724], [7.552, 5.052, 22.527], [2.301, 5.095, 24.487], [7.348, 2.152, 19.929], [9.304, 6.465, 23.012], [7.779, 9.453, 20.548], [1.815, 4.442, 14.934], [4.201, 4.964, 13.758], [2.376, 2.401, 19.298], [5.986, 10.526, 17.633], [9.304, 5.094, 24.484], [4.145, 3.743, 19.098], [10.043, 0.655, 18.906], [5.804, 10.346, 24.484], [0.062, 4.33, 20.519], [7.642, 5.47, 20.372], [4.054, 3.8, 24.112], [1.259, 3.342, 15.978], [4.064, 6.72, 18.771], [1.266, 1.698, 15.425], [9.331, 4.93, 18.686], [8.757, 2.272, 18.281], [0.383, 2.46, 19.64], [1.758, 9.75, 16.014], [6.201, 8.507, 17.372], [10.026, 3.724, 16.176], [7.395, 7.33, 17.78], [5.658, 10.68, 15.677], [4.681, 2.732, 16.036], [1.089, 7.781, 18.374], [4.903, 6.426, 13.677], [9.925, 10.772, 16.893], [1.384, 9.498, 12.233], [2.035, 5.674, 13.052], [6.309, 5.93, 17.679], [8.883, 3.78, 17.447], [3.557, 9.322, 14.565], [5.746, 6.016, 20.915], [5.224, 1.664, 14.834], [2.102, 4.066, 20.43], [1.988, 3.411, 17.486], [4.619, 6.761, 17.092]]}, "run_times": ["melt and quench of 2 cells with the learned potential PET-MAD, 64 runs (169 atoms): 3,159 to 12,857 s each on 4 vCPUs (AMD EPYC, Intel Xeon).", "r²SCAN relaxation, 128 runs (169 atoms): 112 to 1,063 s each on 16 vCPUs (AMD EPYC, Intel Xeon).", "HSE06 single point, 4 runs (169 atoms): 953 to 1,256 s each on 16 vCPUs (AMD EPYC, Intel Xeon)."]}